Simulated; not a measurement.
{"formula": "C6H15NO8", "space_group": "P2_1", "property": "Bader charges", "method": {"name": "r²SCAN+rVV10, with Bader's analysis of the density", "program": "our DFT code", "known_error": "In our tests on over 100 crystals, our DFT code's and VASP's mean charges of an element differed by 0.01 e in the median, and by about 0.3 e at most, in perchlorates, where our DFT code's match a calculation with all the electrons."}, "notes": ["Sites are numbered by element in the order of the structure's list, and are given only where an element's atoms differ by 0.05 e or more.", "A Bader charge is not an oxidation state: in a salt it's usually smaller, and in an alloy it also counts how the atoms share the space.", "Our own script averages the atoms' charges, and gives any maximum of the density on a bond between two like atoms of a non-metal or metalloid to those atoms.", "The remaining notes are on the crystal's structure and ground state.", "The gap in r²SCAN+rVV10 is typically 20 to 30% too narrow, by our tests."], "values": {"mean_charges_e": {"C": 0.89, "H": 0.38, "O": -1.24, "N": -1.16}, "charges_of_unlike_sites_e": {"C1": 0.54, "C2": 1.74, "C3": 1.69, "C4": 0.3, "C5": 0.57, "C6": 0.49, "H1": 0.64, "H2": 0.52, "H3": 0.08, "H4": 0.5, "H5": 0.49, "H6": 0.63, "H7": 0.64, "H8": 0.64, "H9": 0.08, "H10": 0.66, "H11": 0.08, "H12": 0.05, "H13": 0.07, "H14": 0.04, "H15": 0.63, "O1": -1.22, "O2": -1.27, "O3": -1.19, "O4": -1.26, "O5": -1.27, "O6": -1.28, "O7": -1.25, "O8": -1.19}, "mean_basin_volumes_Å3": {"C": 6.2, "H": 3.5, "O": 16.4, "N": 12.8}}, "structure": {"cell": {"a": 7.382, "b": 7.473, "c": 8.617, "beta": 92.51}, "sites": [["C", "2a", 0.1552, 0, 0.3379], ["C", "2a", 0.2048, 0.1892, 0.2868], ["C", "2a", 0.2917, 0.71, 0.4223], ["C", "2a", 0.2959, 0.6433, 0.9377], ["C", "2a", 0.334, 0.9024, 0.3793], ["C", "2a", 0.3259, 0.8352, 0.8891], ["H", "2a", 0.0552, 0.3545, 0.7391], ["H", "2a", 0.0133, 0.6359, 0.9548], ["H", "2a", 0.0755, 0.0111, 0.4417], ["H", "2a", 0.1252, 0.7165, 0.1127], ["H", "2a", 0.1277, 0.4953, 0.0768], ["H", "2a", 0.1889, 0.8223, 0.6884], ["H", "2a", 0.2457, 0.2467, 0.582], ["H", "2a", 0.2243, 0.116, 0.7263], ["H", "2a", 0.2849, 0.5557, 0.837], ["H", "2a", 0.3145, 0.4579, 0.3576], ["H", "2a", 0.3257, 0.9233, 0.9901], ["H", "2a", 0.3964, 0.9658, 0.4838], ["H", "2a", 0.4107, 0.6004, 0.0122], ["H", "2a", 0.4601, 0.8414, 0.8395], ["H", "2a", 0.4488, 0.3438, 0.7339], ["O", "2a", 0.0552, 0.9098, 0.2187], ["O", "2a", 0.1746, 0.2408, 0.1516], ["O", "2a", 0.189, 0.9002, 0.7809], ["O", "2a", 0.2081, 0.6739, 0.539], ["O", "2a", 0.2355, 0.2433, 0.6962], ["O", "2a", 0.2807, 0.283, 0.3958], ["O", "2a", 0.3485, 0.5922, 0.3251], ["O", "2a", 0.442, 0.9179, 0.2506], ["N", "2a", 0.1291, 0.6203, 0.0266]], "relaxed_in": "r²SCAN+rVV10", "starting_structure": "a measured one from the Crystallography Open Database"}, "ground_state": {"method": "r²SCAN+rVV10", "program": "our DFT code", "energy_above_hull_meV_per_atom": 132, "magnetic_order": "none"}, "notes_on_the_results": {"notes": ["The remaining notes are on the crystal's structure and ground state.", "Its volume ends 5% smaller than in the measured structure from which it began. The calculation leaves out thermal and zero-point expansion."]}, "run_times": {"this_property": ["Our DFT code, r²SCAN+rVV10 single point with Bader charges (60 atoms, 90 k-points): 33 s on 16 vCPUs (AMD EPYC)."]}}